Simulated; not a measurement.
{"formula": "K3NaW2O8", "space_group": "C2/c", "property": "relaxed structure and formation energy", "method": {"name": "r²SCAN", "program": "dft", "known_error": "On oxides and halides in our tests, it missed measured formation enthalpies by 0.07 eV per atom and volumes by 1% on average. Its competing phases and elements may have used one too. Put on one zero, their energies agreed within 0.13 meV per atom in nine of ten, but about one magnetic run in fifty ended in another state."}, "notes": ["A learned potential took the relaxation's first steps, and DFT finished it. No distortion of lower symmetry was looked for, except any that an order of spins or orbitals brings, so the crystal may be unstable against one.", "The values with spin–orbit coupling rest on a further run, with no atom moved. All the others leave it out.", "The hull is built from a list of measured and predicted phases of these elements, in the same method. Most of those were relaxed by a learned potential and then loosely by DFT, which in a few left the potential's cell as it was.", "In our tests the cohesive energies of 22 transition metals missed by 0.4 eV per atom on average, and a compound carries its elements' errors in proportion.", "A label such as K1 counts that element's sites, in the structure's order.", "The formation energy is relative to bcc K, bcc Na, bcc W and O₂ molecules.", "Our list of phases has no other structure of this formula, so none was compared.", "In a wide-gap oxide of Ti, V, Nb, Ta, Mo or W, the gap in r²SCAN is typically 0 to 15% below the measured edge of absorption, by our tests."], "values": {"formation_energy_eV_per_atom": -2.36, "energy_above_hull_meV_per_atom": 4, "cohesive_energy_eV_per_atom": 5.38, "band_gap_eV": 5.6, "gap_is_direct": false, "least_direct_gap_eV": 5.61, "density_g_per_cm3": 4.42, "volume_Å3_per_atom": 17.07, "magnetic_order": "none", "formation_energy_with_spin_orbit_eV_per_atom": -2.353, "band_gap_with_spin_orbit_eV": 5.59, "least_direct_gap_with_spin_orbit_eV": 5.59, "dimensions_of_bonding": 3, "is_polar": false, "nearest_neighbours_Å": {"W–O": 1.78, "Na–O": 2.38, "K–O": 2.56}, "neighbours": {"K1": "10 O at 2.71 to 3.46 Å", "K2": "9 O at 2.56 to 3.18 Å", "Na": "6 O (2 at 2.38, 2 at 2.39 and 2 at 2.44 Å) [NaO₆ octahedron, angles 83 to 97°]", "W": "4 O at 1.78 Å [WO₄ tetrahedron, angles 106 to 114°]", "O1": "1 W at 1.78 Å, 1 Na at 2.44 Å and 3 K (1 at 2.71, 1 at 3.01 and 1 at 3.13 Å)", "O2 and O4": "1 W at 1.78 Å, 1 Na at 2.38 to 2.39 Å and 4 K at 2.87 to 3.18 Å", "O3": "1 W at 1.78 Å and 3 K (1 at 2.56, 1 at 2.91 and 1 at 3.46 Å)"}, "shortest_distances_of_other_pairs_Å": {"K–W": 3.42, "K–Na": 3.62, "Na–W": 3.93}, "lowest_mixture_of_other_formulas": [{"formula": "K2WO4", "space_group": "C2/m", "share_of_atoms": 0.75, "formation_energy_eV_per_atom": -2.372, "structure_is_from": "the Materials Project"}, {"formula": "Na2WO4", "space_group": "Fd-3m", "share_of_atoms": 0.25, "formation_energy_eV_per_atom": -2.339, "structure_is_from": "the Materials Project"}], "energy_above_that_mixture_meV_per_atom": 4}, "measured": ["Measured at 293 K: a = 10.493 Å, b = 6.069 Å, c = 15.292 Å and β = 90.09° (Zeitschrift für Kristallographie - New Crystal Structures 220, 531, 2005; COD 8102929). The relaxed volume is 1.8% smaller. In the measured cell, the relaxed fractional coordinates put every atom within 0.10 Å of its measured place.", "Measured: volume 17.39 Å³/atom (293 K, diffraction)."], "structure": {"cell": {"a": 10.406, "b": 6.04, "c": 15.212, "beta": 90.62}, "sites": [["K", "4e", 0, 0.066, 0.25], ["K", "8f", 0.173, 0.4726, 0.9155], ["Na", "4a", 0, 0, 0], ["W", "8f", 0.1613, 0.4751, 0.6391], ["O", "8f", 0.0721, 0.2257, 0.6243], ["O", "8f", 0.0795, 0.3111, 0.0801], ["O", "8f", 0.1759, 0.4401, 0.2505], ["O", "8f", 0.1858, 0.0529, 0.4116]], "relaxed_in": "r²SCAN", "before_relaxation": {"source": "a measured one from the Crystallography Open Database", "space_group": "C2/c", "cell": {"a": 10.493, "b": 6.069, "c": 15.292, "beta": 90.09}, "sites": [["K", "4e", 0, 0.0551, 0.25], ["K", "8f", 0.1714, 0.4759, 0.9152], ["Na", "4a", 0, 0, 0], ["W", "8f", 0.1629, 0.4795, 0.6397], ["O", "8f", 0.079, 0.231, 0.6209], ["O", "8f", 0.082, 0.307, 0.0806], ["O", "8f", 0.172, 0.445, 0.2516], ["O", "8f", 0.1848, 0.045, 0.4067]]}}, "notes_on_the_results": {"notes": ["Through its 6 O, Na shares corners with 6 W. Through its 4 O, W shares corners with 3 Na. That count leaves out K.", "No moments survive from a start with parallel spins.", "The band gap is indirect, from a point near k = (0, 0.14, 0) to Γ. At their nearest, the two edges' k-points lie 0.15 Å⁻¹ apart. The least direct gap lies at Γ. Here k is in the reciprocal axes of the conventional cell."]}, "run_times": {"relaxation_and_ground_state": ["The learned potential PET-MAD, first guess at the structure, which DFT may not use (28 atoms): 16 s on 4 vCPUs (Intel Xeon).", "r²SCAN single point, 2 runs (28 atoms): 12 s (24 k-points, spin-polarised) and 17 s (72 k-points) on 16 vCPUs (AMD EPYC).", "r²SCAN single point (28 atoms, 16 k-points): 13 s on 4 vCPUs (AMD EPYC).", "r²SCAN relaxation (28 atoms, 24 k-points, 5 steps): 12 s on 16 vCPUs (AMD EPYC).", "r²SCAN single point with band energies, 2 runs (28 atoms, 24 k-points): 13 s (bands at 50 k-points) and 17 s (bands at 35 k-points) on 16 vCPUs (AMD EPYC).", "r²SCAN+SOC single point with band energies (28 atoms, 16 k-points, bands at 10 k-points): 32 s on 16 vCPUs (AMD EPYC).", "Together these used 29 vCPU-minutes."]}}